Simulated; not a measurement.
{"formula": "NbWMo4", "space_group": "C2/m", "property": "orbital make-up of the electronic states", "method": {"name": "r²SCAN, with Löwdin's projections of the states", "program": "our DFT code", "known_error": "In our tests on 61 crystals, our DFT code and VASP agreed within 0.05 eV on a centre and 1 point on a share nine times in ten, but another choice of orbitals often changes a share by 10 to 60% of itself, and typically moves a centre by 0.1 eV, or by 0.3 for an early metal's d and 0.7 for a metal's p."}, "notes": ["Our DFT code projects the states on free atoms' orbitals, made orthogonal by Löwdin's method, and our own script averages over energy, so counts and shares are approximate.", "A shell's centre is the mean energy of the middle 80% of its filled states, over all its element's atoms, and its marks are the means around their 10% and 90% points. Its count includes its share of the bonds, so a formally empty shell has one too.", "Energies are from the Fermi level, and states are counted down to −17 eV. A shell may have gaps between its marks, so its centre is a mean and needn't be a level. Weight in a distant band can pull a mark far out, and the centre too.", "Densities of states are of both spins, and are converged to about 5%, except beside narrow peaks and in dips. Those at the Fermi level are averaged over about 0.1 eV, so beside a steep edge they take in its tail.", "The rest of the states lies in shells that aren't named, such as most elements' outer s, or in no orbital, as between the atoms. Most metals' empty p shells aren't projected on, so their neighbours' counts and shares take in part of that weight.", "These states are calculated without spin–orbit coupling, which would split W 5d."], "structure": {"cell": {"a": 10.045, "b": 3.175, "c": 6.354, "beta": 108.42}, "sites": [["Nb", "2a", 0, 0, 0], ["W", "2c", 0, 0, 0.5], ["Mo", "4i", 0.3304, 0, 0.6628], ["Mo", "4i", 0.3328, 0, 0.1689]], "relaxed_in": "r²SCAN", "starting_structure": "a calculated one from the Alexandria database"}, "values": {"filled_shells": {"Nb 4d": {"electrons_per_atom": 4.1, "centre_eV": -2.57, "lower_mark_eV": -4.5, "upper_mark_eV": -0.9}, "W 5d": {"electrons_per_atom": 4.8, "centre_eV": -2.89, "lower_mark_eV": -4.7, "upper_mark_eV": -1.0}, "Mo 4d": {"electrons_per_atom": 5.2, "centre_eV": -2.74, "lower_mark_eV": -4.6, "upper_mark_eV": -1.0}}, "states_at_the_fermi_level_per_eV_per_atom": 0.48, "mean_states_per_eV_per_atom_in_ranges_from_the_fermi_level": {"−1.5 to 0 eV": 0.78, "−0.3 to 0 eV": 0.46, "0 to 0.3 eV": 0.48, "0 to 1.5 eV": 0.75}, "shares_at_the_fermi_level_percent": {"Mo 4d": 56, "Nb 4d": 14, "W 5d": 14, "the rest": 16}, "states_at_the_fermi_level_per_eV_per_atom_of_its_element": {"Nb 4d": 0.41, "W 5d": 0.39, "Mo 4d": 0.4}}, "ground_state": {"method": "r²SCAN", "program": "our DFT code", "energy_above_hull_meV_per_atom": 4, "magnetic_order": "none"}, "repeats": [{"of": "the analysis of the shells", "report": ["Our own script projected VASP's r²SCAN states of our DFT code's structure on free atoms' orbitals, made orthogonal by Löwdin's method, so counts and shares are approximate.", "Filled states per atom, of the shells that this analysis covers, with their centre, and in brackets their mean energies around the 10% and the 90% mark: Nb 4d, 4.2 electrons at −2.58 eV (−4.50 to −0.90); W 5d, 4.8 electrons at −2.89 eV (−4.65 to −1.05); Mo 4d, 5.2 electrons at −2.74 eV (−4.58 to −1.05).", "Energies are from the Fermi level, and states are counted down to −17 eV. A shell may have gaps between its marks, and a little weight in a distant band can pull either one far out."]}, {"of": "the analysis of the Fermi level", "report": ["Our own script projected VASP's r²SCAN states of our DFT code's structure on free atoms' orbitals, made orthogonal by Löwdin's method, so counts and shares are approximate.", "States at the Fermi level, per eV and per atom of each element: Nb 4d 0.400, W 5d 0.390 and Mo 4d 0.399. So the states there are 14% Nb 4d, 14% W 5d, 56% Mo 4d and 16% in other orbitals.", "All the states, of both spins, per eV and atom: 0.472 at the Fermi level. Below it they average 0.456 over 0.3 eV and 0.783 over 1.5 eV, and above it 0.475 and 0.743.", "Within 1.5 eV of the Fermi level, and averaged over about 0.1 eV, that density is highest (1.70) at the lower end of that range. It is lowest (0.44) at −0.50 eV."]}], "notes_on_the_results": {"notes": ["Within 1.5 eV of the Fermi level the density of states, per eV and atom and averaged over about 0.1 eV, is highest (1.70) at the lower end of that range. Within 1.5 eV of the Fermi level it is lowest (0.44) at −0.50 eV."]}, "run_times": {"this_property": ["Our DFT code, r²SCAN single point with density of states (6 atoms, 864 k-points, 5,324-point k-mesh for the density of states): 37 s on 16 vCPUs (AMD EPYC)."]}}